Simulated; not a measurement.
{"formula": "Bi2Fe2Ga2O9", "space_group": "Pbam", "property": "refractive index and optical absorption", "method": {"name": "r²SCAN+U by independent particles, moved to HSE06's gap, without excitons, local fields, phonons or spin–orbit coupling", "program": "dft", "known_error": "We have no test on magnets, and in our tests on 54 other crystals with direct gaps over 1.2 eV, it missed the refractive index measured below the gap by 3% on average."}, "notes": ["In a magnet one shift for all transitions is crude, and those within an ion's own shell, which colour many such crystals, are missing. If p, d or f levels of Bi form a band edge, spin–orbit coupling mixes them, which can brighten a weak or forbidden transition, though not one that parity forbids.", "The onsets share the error of HSE06's gap. In our tests on 44 magnetic insulators of 3d metals, HSE06 missed the measured gap, mostly an edge of absorption, by 0.7 eV on average, and was usually too wide.", "The remaining notes are on the crystal's structure and ground state.", "In our tests on oxides, the gap in r²SCAN with a U missed measured ones by 0.5 eV on average, and was about as often too wide as too narrow.", "r²SCAN+U can choose the wrong magnetic order, or give one to a crystal that really has none."], "caution": "The crystal's structure or ground state is in some doubt; see the notes after the results.", "structure": {"cell": {"a": 8.045, "b": 8.4, "c": 5.966}, "sites": [["Bi", "4g", 0.1801, 0.3235, 0], ["Fe", "4e", 0, 0, 0.2591], ["Ga", "4h", 0.1469, 0.6617, 0.5], ["O", "2d", 0, 0.5, 0.5], ["O", "4g", 0.1522, 0.0654, 0], ["O", "4h", 0.1357, 0.0938, 0.5], ["O", "8i", 0.1281, 0.7891, 0.2441]], "relaxed_in": "r²SCAN+U (U = 2.5 eV on Fe)", "starting_structure": "a calculated one from the Open Quantum Materials Database"}, "values": {"refractive_index_at_long_wavelengths": 2.1, "electronic_permittivity": 4.39, "refractive_index_at_589_nm": 2.17, "refractive_index_at_589_nm_by_polarisation": {"along a": 2.16, "along b": 2.18, "along c": 2.16}, "birefringence_at_long_wavelengths": 0.012, "birefringence_at_589_nm": 0.013, "abbe_number": 20, "onset_of_direct_absorption_at_1_per_μm_eV": 3.78, "onset_above_band_gap_eV": 0.62, "onset_of_direct_absorption_at_10_per_μm_eV": 4.15, "direct_absorption_at_589_nm_per_μm": 0, "efficiency_of_an_ideal_solar_cell_0.5_μm_thick_by_direct_absorption_percent": 0.5}, "ground_state": {"method": "r²SCAN+U", "program": "dft", "energy_above_hull_meV_per_atom": 8, "magnetic_order": "antiferromagnetic"}, "notes_on_the_results": {"notes": ["Every transition is moved up by 1.00 eV, which makes the least direct gap 3.18 eV, as in HSE06. That is also its band gap, to within 0.02 eV.", "The transition across r²SCAN+U's least direct gap, at Γ, is forbidden or nearly so: its Kane energy 2|p|²/m is under 0.01 eV. The first transition at that point whose mean Kane energy is 1 eV or more lies 2.52 eV higher.", "Direct absorption that is under 1 per μm, but can still matter in a thick piece, begins at the least direct gap of 3.18 eV.", "The polarisations' onsets lie close together: their spread, from where one reaches 1 per μm to where all do, is 0.03 eV.", "Up to 10 eV, the mean ε₂, smoothed by 0.1 eV, has peaks of 3.7 at 5.1 eV and 6.7 at 6.8 eV.", "Sunlight (AM1.5G) offers 1.2 mA/cm² above the band gap of 3.16 eV, of which a film 500 nm thick on a mirror, with no reflection at its front, absorbs 0.2. With only the radiative loss of a perfect absorber with that gap, a film's efficiency would be 0.5%.", "The remaining notes are on the crystal's structure and ground state.", "In rougher runs, whose k-points may differ, another magnetic order lies only 2.8 meV per Fe above the one that is given, and has a gap in r²SCAN+U that is about 0.4 eV wider."]}, "run_times": {"this_property": ["HSE06 single point with band energies (30 atoms, 16 k-points, bands at 1 k-point, spin-polarised): 63 s on 16 vCPUs (AMD EPYC).", "r²SCAN+U single point with independent-particle optics (30 atoms, 120 k-points, 60-point k-mesh for the optics, 250 bands, k·p interpolation between the k-points, spin-polarised): 1.9 min on 16 vCPUs (AMD EPYC).", "r²SCAN+U single point with independent-particle optics (30 atoms, 120 k-points, 1 k-point for the optics, 63 empty bands, spin-polarised): 91 s on 16 vCPUs (AMD EPYC).", "Together these used 71 vCPU-minutes."]}}